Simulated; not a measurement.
{"formula": "Sr2GaSbO6", "space_group": "Fm-3m", "property": "effective masses", "method": {"name": "r²SCAN without spin–orbit coupling or phonons, as the bare bands' conductivity masses, averaged over each edge's carriers at 300 K", "program": "The DFT code and BoltzTraP2 26.3.1", "known_error": "In our tests against HSE06 with spin–orbit coupling, r²SCAN's mean masses were 8% off for the electrons of 12 semiconductors and 13% off for the holes of nine, which were mostly too light."}, "notes": ["The distance to the next band is the least at one k-point, among the states within 0.1 eV of the edge.", "The remaining notes are on the crystal's structure and ground state.", "A real form can lie above another if it is made at high pressure or temperature. DFT can also misrank two forms, as r²SCAN puts rutile above anatase, and hcp Co above bcc.", "The gap in r²SCAN is typically 20 to 30% too narrow, by our tests."], "caution": "The crystal's structure or ground state is in some doubt; see the notes after the results.", "values": {"electron_mass_mₑ": 0.24, "electron_density_of_states_mass_mₑ": 0.23, "effective_density_of_conduction_states_at_300_K_per_cm3": 2.8e+18, "conduction_bottom_at": "Γ", "distance_to_the_next_conduction_band_eV": 4.07, "hole_mass_mₑ": 1.8, "hole_density_of_states_mass_mₑ": 5.1, "effective_density_of_valence_states_at_300_K_per_cm3": 2.9e+20, "valence_top_at": "Γ", "distance_to_the_next_valence_band_eV": 0.0}, "structure": {"cell": {"a": 7.875}, "sites": [["Sr", "8c", 0.25, 0.25, 0.25], ["Ga", "4a", 0, 0, 0], ["Sb", "4b", 0.5, 0.5, 0.5], ["O", "24e", 0.2501, 0, 0]], "relaxed_in": "r²SCAN", "starting_structure": "a calculated one from the Materials Project"}, "ground_state": {"method": "r²SCAN", "program": "dft", "energy_above_hull_meV_per_atom": 6, "magnetic_order": "none"}, "notes_on_the_results": {"notes": ["Three bands meet at the valence top.", "The remaining notes are on the crystal's structure and ground state.", "The crystal lies 6 meV per atom above another structure of this formula, one from the Materials Project in space group I4/m."]}, "run_times": {"this_property": ["r²SCAN single point with band energies, 4 runs (10 atoms, 4×4×4 k-mesh): from 4 s (bands at 22 k-points) to 10 s (bands at 169 k-points) on 4 vCPUs (AMD EPYC), summing to 28 s.", "r²SCAN single point with band energies, 2 runs (10 atoms, 4×4×4 k-mesh, bands at 320 k-points): 5 to 10 s each on 16 vCPUs.", "BoltzTraP2, band interpolation and Boltzmann transport (10 atoms, 4 bands, 310 irreducible k-points): 14 s on 4 vCPUs (AMD EPYC).", "Together these used 6.8 vCPU-minutes."]}}